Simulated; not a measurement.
{"material": "amorphous Al₅₅Zr₂₈Hf₁₇ oxynitride with 37% N", "family": "amorphous high-κ oxides", "design": {"base": "Al", "second": "Zr", "second_percent": 28, "third": "Hf", "third_percent": 17, "fourth": null, "fourth_percent": 0, "nitrogen": 37}, "nominal_atomic_percent": {"Al": 22.4, "Hf": 6.92, "N": 21.93, "O": 37.35, "Zr": 11.4}, "method": "One cell of this glass, which learned potentials quenched from the melt and DFT then relaxed. One cell's values scatter about the glass's. Springs kept the hot anions from pairing. So fast a quench leaves more disorder than a real glass has, and the composition may really crystallise or unmix. VASP then calculated the cells in r²SCAN+rVV10 at one k-point, without spin. A cell counts as relaxed if no force is over 0.15 eV/Å. A learned potential proposes how the ions follow a strain or a field, and directions in which it slides are pinned. That can leave one cell's modulus a fifth too high. The moduli are Voigt's averages, an upper bound. Neighbours are counted within 1.32 times the cation's usual distance to its three nearest anions, and their means are over the cations. The mean bond length averages each kind of bond's median. The formation energy is from the elements' crystals and molecules, whose runs had their own cutoff and k-meshes, with no correction. The electrons' responses are plain r²SCAN's. The spectrum is of independent electrons on a finer mesh, with the empty bands raised by HSE06's shift. Tauc's line is fitted where α is 30,000 to 200,000 per cm, and no gap is given where it ends well below the cells' lowest transitions. The index is at 633 nm, from ε∞ in a finite field, with that spectrum's dispersion.", "check_against_measurements": {"summary": "Against measurements on dense films and bulk glasses of oxides and oxynitrides, this method's mean error, and its root-mean-square error in a change, were: density 1% low and 5% (45 cases); Young's modulus 18% low and 21% (29 cases); index 1% high and 3% (34 cases); dielectric constant κ 3% low and 37% (76 cases); Tauc gap 13% low and 23% (31 cases, and 1 with no value). Over amorphous materials of all sorts, they were 1% high and 2% for 50 bond lengths, and 1% high and 13% for 53 coordination numbers. No formation energy or thermal conductivity was compared.", "properties": {"density": {"bar": "met", "least_change_taken_as_resolved": "12%"}, "Young's modulus": {"bar": "missed, with an error in a change of 21% (23% among films), against a bar of 11% and 64% for predicting no change", "least_change_taken_as_resolved": "26%"}, "refractive index": {"bar": "missed, with an error in a change of 4.1% among films, against a bar of 3.5% and 19% for predicting no change", "least_change_taken_as_resolved": "7%"}, "dielectric constant κ": {"bar": "missed, with an error in a change of 37% (45% among films), against a bar of 15% and 90% for predicting no change", "least_change_taken_as_resolved": "57%"}, "Tauc gap": {"bar": "missed, with an error in a change of 23%, against a bar of 9% and 39% for predicting no change", "least_change_taken_as_resolved": "26%"}, "mean bond length": {"bar": "missed, with an error in a change of 2.7% among films, against a bar of 2% and 22% for predicting no change", "least_change_taken_as_resolved": "4%"}, "mean coordination number": {"bar": "missed, with an error in a change of 13% (15% among films), against a bar of 10% and 69% for predicting no change", "least_change_taken_as_resolved": "17%"}}}, "atoms_in_the_cell": {"Al": 22, "Hf": 7, "N": 22, "O": 38, "Zr": 12}, "density_g_per_cm3": 5.359, "youngs_modulus_gpa": 156.45, "mean_coordination": 5.22, "mean_bond_length_angstrom": 2.023, "formation_energy_ev_per_atom": -2.662, "static_dielectric_constant": 19.549, "refractive_index": 2.181, "tauc_gap_ev": 3.835, "bulk_modulus_gpa": 146.565, "shear_modulus_gpa": 59.167, "electronic_dielectric_constant": 4.54, "hse06_gap_between_levels_at_gamma_ev": 3.355, "failures": [], "structure_from_the_learned_potential": {"cubic_cell_side_angstrom": 10.616, "positions_angstrom": {"Al": [[1.43, 1.875, 9.689], [8.549, 1.868, 5.254], [4.21, 2.266, 10.388], [6.002, 6.162, 8.75], [0.694, 0.758, 6.84], [5.495, 3.721, 7.921], [1.922, 3.217, 1.664], [1.902, 8.83, 6.113], [10.384, 5.894, 9.634], [7.816, 6.911, 10.391], [5.8, 0.042, 5.786], [7.601, 6.655, 3.112], [9.882, 7.167, 6.905], [8.71, 4.961, 5.169], [8.461, 1.153, 2.366], [8.283, 4.73, 7.977], [4.205, 8.716, 8.002], [2.792, 4.863, 9.837], [5.804, 0.564, 9.052], [7.384, 9.68, 3.676], [4.481, 7.293, 0.24], [0.477, 0.628, 1.184]], "Hf": [[3.246, 5.7, 6.846], [0.91, 5.964, 4.192], [2.531, 0.392, 4.013], [5.951, 4.602, 5.16], [10.31, 9.187, 3.989], [6.725, 7.605, 6.1], [3.482, 9.976, 0.685]], "N": [[9.599, 5.32, 6.678], [0.982, 8.478, 0.455], [7.374, 6.14, 4.841], [9.805, 4.125, 9.023], [1.909, 0.36, 10.582], [8.433, 8.299, 2.956], [8.47, 8.367, 6.727], [5.121, 3.765, 3.493], [4.964, 0.613, 0.114], [4.424, 3.64, 6.377], [2.747, 7.689, 7.287], [10.529, 7.464, 8.581], [1.866, 4.75, 5.569], [2.578, 3.139, 10.501], [6.065, 6.453, 10.612], [2.93, 2.219, 2.842], [8.24, 8.667, 10.227], [4.405, 1.096, 5.056], [3.695, 8.552, 9.763], [6.022, 9.045, 4.789], [5.058, 10.363, 7.542], [9.758, 5.117, 3.764]], "O": [[1.36, 5.789, 10.393], [4.445, 5.087, 8.734], [2.913, 9.046, 4.674], [5.593, 7.605, 7.825], [7.285, 0.885, 5.919], [5.253, 3.126, 0.907], [1.58, 2.047, 7.94], [9.376, 6.319, 0.499], [7.86, 6.214, 8.806], [1.209, 4.773, 2.257], [0.971, 10.374, 2.8], [3.711, 8.07, 1.696], [0.432, 7.643, 5.495], [7.149, 3.425, 8.634], [10.579, 10.234, 8.117], [8.94, 2.437, 3.515], [8.894, 0.013, 4.095], [7.712, 3.522, 5.5], [0.73, 10.168, 5.441], [3.666, 5.706, 0.666], [10.014, 2.046, 6.392], [4.669, 6.383, 5.363], [10.349, 1.536, 9.996], [4.793, 2.216, 8.668], [8.245, 2.488, 1.071], [2.33, 10.292, 7.258], [7.631, 5.095, 2.104], [0.418, 7.575, 2.836], [6.444, 5.198, 7.204], [6.812, 0.53, 2.734], [7.584, 0.65, 8.998], [0.371, 2.373, 1.71], [5.786, 6.776, 2.76], [2.006, 1.795, 5.513], [9.448, 10.597, 1.429], [4.015, 10.447, 2.662], [1.989, 4.775, 8.191], [2.76, 6.491, 3.435]], "Zr": [[0.466, 3.836, 7.192], [3.231, 3.332, 4.63], [1.408, 8.816, 9.089], [4.302, 7.808, 3.757], [5.047, 1.691, 2.56], [1.865, 6.876, 1.453], [9.565, 3.942, 2.201], [5.655, 4.958, 1.665], [9.619, 8.497, 1.078], [8.739, 9.49, 8.44], [8.614, 2.362, 9.745], [3.606, 1.336, 6.967]]}}, "structure_relaxed_by_dft": {"cubic_cell_side_angstrom": 10.609, "positions_angstrom": {"Al": [[1.423, 1.878, 9.686], [8.558, 1.817, 5.222], [4.21, 2.282, 10.388], [6.012, 6.163, 8.759], [0.696, 0.759, 6.833], [5.49, 3.731, 7.916], [1.919, 3.223, 1.668], [1.905, 8.828, 6.104], [10.391, 5.894, 9.62], [7.828, 6.89, 10.406], [5.775, 0.034, 5.788], [7.581, 6.659, 3.112], [9.875, 7.16, 6.877], [8.71, 4.934, 5.154], [8.438, 1.183, 2.319], [8.29, 4.738, 7.965], [4.206, 8.715, 8.006], [2.8, 4.862, 9.83], [5.787, 0.569, 9.058], [7.393, 9.681, 3.706], [4.491, 7.301, 0.25], [0.475, 0.632, 1.185]], "Hf": [[3.253, 5.7, 6.854], [0.91, 5.96, 4.176], [2.503, 0.391, 4.014], [5.963, 4.561, 5.159], [10.305, 9.172, 3.996], [6.701, 7.558, 6.098], [3.469, 9.978, 0.698]], "N": [[9.594, 5.319, 6.662], [0.975, 8.469, 0.451], [7.371, 6.112, 4.829], [9.813, 4.127, 9.0], [1.892, 0.355, 10.575], [8.436, 8.3, 2.976], [8.449, 8.348, 6.707], [5.11, 3.749, 3.492], [4.945, 0.63, 0.132], [4.406, 3.651, 6.378], [2.752, 7.696, 7.288], [10.521, 7.461, 8.554], [1.872, 4.764, 5.577], [2.576, 3.14, 10.497], [6.072, 6.459, 0.009], [2.916, 2.205, 2.838], [8.246, 8.654, 10.24], [4.385, 1.105, 5.057], [3.678, 8.546, 9.765], [6.012, 9.029, 4.798], [5.037, 10.363, 7.546], [9.774, 5.071, 3.763]], "O": [[1.379, 5.805, 10.373], [4.452, 5.088, 8.748], [2.905, 9.036, 4.662], [5.595, 7.612, 7.847], [7.249, 0.894, 5.905], [5.253, 3.128, 0.918], [1.571, 2.043, 7.937], [9.388, 6.297, 0.505], [7.86, 6.199, 8.822], [1.212, 4.789, 2.247], [0.963, 10.36, 2.79], [3.709, 8.07, 1.699], [0.434, 7.645, 5.487], [7.148, 3.44, 8.617], [10.561, 10.218, 8.099], [8.921, 2.432, 3.488], [8.898, 0.018, 4.157], [7.715, 3.497, 5.488], [0.743, 10.177, 5.428], [3.679, 5.706, 0.668], [10.007, 2.031, 6.379], [4.683, 6.383, 5.375], [10.336, 1.523, 9.982], [4.805, 2.222, 8.67], [8.231, 2.502, 1.035], [2.312, 10.291, 7.26], [7.629, 5.111, 2.093], [0.421, 7.57, 2.836], [6.441, 5.221, 7.19], [6.82, 0.52, 2.731], [7.568, 0.627, 8.992], [0.369, 2.382, 1.691], [5.78, 6.779, 2.76], [1.996, 1.808, 5.51], [9.439, 10.597, 1.446], [4.003, 10.441, 2.67], [1.993, 4.777, 8.188], [2.767, 6.469, 3.433]], "Zr": [[0.483, 3.835, 7.16], [3.214, 3.322, 4.618], [1.401, 8.816, 9.06], [4.299, 7.801, 3.765], [5.048, 1.678, 2.568], [1.879, 6.873, 1.451], [9.558, 3.969, 2.166], [5.641, 4.964, 1.663], [9.616, 8.499, 1.101], [8.725, 9.45, 8.43], [8.608, 2.342, 9.704], [3.607, 1.347, 6.972]]}}, "run_times": ["melt and quench on the learned potential PET-MAD-S 1.6 (with VASP's single points, to correct its pressure), 6 runs (98 to 103 atoms): 5,590 to 6,085 s each on 4 vCPUs (AMD EPYC).", "r²SCAN+rVV10 relaxation in VASP, 6 runs (98 to 103 atoms): 225 to 443 s each on 16 vCPUs (AMD EPYC, Intel Xeon).", "r²SCAN response to a field in VASP, 4 runs (98 to 103 atoms): 1,188 to 1,654 s each on 16 vCPUs (AMD EPYC).", "r²SCAN+rVV10 force constants in VASP, 4 runs (98 to 103 atoms): 454 to 586 s each on 16 vCPUs (AMD EPYC, Intel Xeon).", "r²SCAN+rVV10 elastic constants in VASP, 6 runs (98 to 103 atoms): 639 to 1,092 s each on 16 vCPUs (AMD EPYC, Intel Xeon).", "HSE06 levels in VASP, 4 runs (98 to 103 atoms): 170 to 267 s each on 16 vCPUs (AMD EPYC, Intel Xeon).", "r²SCAN optical spectrum in VASP, 4 runs (98 to 103 atoms): 413 to 584 s each on 16 vCPUs (AMD EPYC, Intel Xeon)."]}